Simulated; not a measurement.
{"formula": "Au2InGaO6", "space_group": "C2/c", "property": "lattice thermal conductivity", "of": {"temperature_K": 300}, "method": {"name": "the phonons' Boltzmann equation with three-phonon, four-phonon and isotope scattering, and wave-like tunnelling between branches, on forces from r²SCAN", "program": "The DFT code, phono3py 4.13 and FourPhonon 1.3, with our own scripts for the force constants", "known_error": "In our test of r²SCAN near 300 K on 44 crystals that are bonded in three dimensions, it lay typically 13% above single crystals' measured values and 50% above polycrystals', and one in ten was off by a factor of 2."}, "notes": ["The crystal is taken as perfectly ordered, and any mixing of its elements on one kind of site, as in a solid solution, would usually lower the conductivity, and greatly if their masses differ widely.", "The conductivity is a mean over directions, for the perfect lattice as it is at 0 K, whether or not that survives to this temperature.", "The force constants were fitted to the forces in 70 randomly displaced supercells, with Born charges found by perturbation theory with r²SCAN.", "The strongest bonds set the cubic forces' share, which says little of a loosely held atom.", "The carriers' medians are weighted by the heat that each mode carries, and that of the free path needn't be the product of the other two. These medians follow whichever modes still carry the heat, so more scattering can raise them.", "The carriers' speed along a direction is only its part that way, and the figures that name no direction are of the mean.", "Branches are counted from the lowest at each wavevector.", "The phonons' mesh has 378 wavevectors, and a listed mode's share of the heat is that of all its equivalent wavevectors together. The modes nearest Γ also stand for the longer waves that the mesh misses, so their shares, and those of the lowest frequencies, depend on the mesh. The four-phonon rates are sampled at random, so the lifetime and share of a mode that is scattered mostly that way can be far off.", "Tunnelling between branches is in the conductivity, and is left out of the shares of the heat and of the medians.", "An element's sites are numbered in the order in which the structure lists them.", "Wavevectors q are in the reciprocal axes of the conventional cell.", "The values leave out spin–orbit coupling.", "The remaining notes are on the crystal's structure and ground state.", "The gap of an oxide of Zn, Cd, In or tetravalent Sn in r²SCAN is often half the real one."], "values": {"conductivity_W_per_m_K": 3.8, "conductivity_by_axis_W_per_m_K": {"a": 4.5, "b": 4.2, "c": 2.3}, "principal_conductivities_W_per_m_K": [2.3, 4.2, 4.8], "isotopically_pure_conductivity_W_per_m_K": 3.8, "conductivity_in_100_nm_grains_W_per_m_K": 2.9, "conductivity_by_axis_within_one_100_nm_grain_W_per_m_K": {"a": 3.3, "b": 3.5, "c": 1.9}, "frequency_below_which_heat_is_carried_in_100_nm_grains_cm-1": {"50%": 80, "90%": 211}, "percent_of_heat_by_the_lowest_three_branches_in_100_nm_grains": 48, "lattice_thermal_diffusivity_mm2_per_s": 1.4, "isochoric_heat_capacity_MJ_per_m3_K": 2.68, "heat_carriers": {"median_free_path_nm": 14, "median_speed_km_per_s": 2.6, "median_lifetime_ps": 5.0, "percent_of_heat_capacity_that_carries_half_the_heat": 0.84}, "heat_carriers_along_the_best_direction": {"median_speed_km_per_s": 2.3, "median_lifetime_ps": 11, "percent_of_heat_capacity_that_carries_half_the_heat": 0.2}, "heat_carriers_along_the_worst_direction": {"median_speed_km_per_s": 1.4, "median_lifetime_ps": 4.8, "percent_of_heat_capacity_that_carries_half_the_heat": 0.8}, "frequency_below_which_heat_is_carried_cm-1": {"50%": 61, "90%": 185}, "percent_of_heat_by_frequency_cm-1": {"0 to 50": 42, "50 to 100": 28, "100 to 150": 16, "150 to 200": 5, "200 to 250": 3, "250 to 300": 1, "300 to 350": 1, "over 350": 4}, "percent_of_heat_by_branch": {"1": 20, "2": 22, "3": 18, "4": 2, "5": 3, "6": 3, "7 to 60": 32}, "modes_that_carry_the_most_heat": [{"branch": 2, "at": "q = (0, 0, 1/9)", "equivalent_wavevectors": 2, "frequency_cm-1": 17, "speed_km_per_s": 3.7, "lifetime_ps": 71, "percent_of_heat": 4.2}, {"branch": 2, "at": "q = (0, 1/7, 0)", "equivalent_wavevectors": 2, "frequency_cm-1": 22, "speed_km_per_s": 3.3, "lifetime_ps": 91, "percent_of_heat": 4.2}, {"branch": 3, "at": "q = (1/3, 0, 0)", "equivalent_wavevectors": 2, "frequency_cm-1": 65, "speed_km_per_s": 6.3, "lifetime_ps": 14, "percent_of_heat": 3.4}, {"branch": 1, "at": "q = (0, 0, 1/9)", "equivalent_wavevectors": 2, "frequency_cm-1": 13, "speed_km_per_s": 2.6, "lifetime_ps": 92, "percent_of_heat": 2.8}, {"branch": 3, "at": "q = (1/3, 0, −1/9)", "equivalent_wavevectors": 2, "frequency_cm-1": 56, "speed_km_per_s": 6.1, "lifetime_ps": 12, "percent_of_heat": 2.6}, {"branch": 3, "at": "q = (0, 1/7, 1/9)", "equivalent_wavevectors": 4, "frequency_cm-1": 43, "speed_km_per_s": 4.6, "lifetime_ps": 11, "percent_of_heat": 1.9}, {"branch": 3, "at": "q = (1/3, 1/7, −1/9)", "equivalent_wavevectors": 4, "frequency_cm-1": 63, "speed_km_per_s": 5.3, "lifetime_ps": 6.0, "percent_of_heat": 1.6}, {"branch": 1, "at": "q = (1/3, 0, 0)", "equivalent_wavevectors": 2, "frequency_cm-1": 20, "speed_km_per_s": 2.1, "lifetime_ps": 54, "percent_of_heat": 1.5}], "heat_capacity_weighted_anharmonic_linewidth_percent_of_frequency": 3.7, "cubic_forces_at_classical_thermal_displacements_percent_of_harmonic": 13, "four_phonon_percent_of_heat_carrying_phonons_scattering": 19, "tunnelling_percent_of_conductivity": 14}, "structure": {"cell": {"a": 11.947, "b": 7.263, "c": 5.69, "beta": 105.08}, "sites": [["Au", "8f", 0.2474, 0.1362, 0.2535], ["In", "4e", 0, 0.8486, 0.25], ["Ga", "4e", 0, 0.3897, 0.25], ["O", "8f", 0.0779, 0.1868, 0.1329], ["O", "8f", 0.0845, 0.4175, 0.6203], ["O", "8f", 0.1807, 0.1146, 0.7338]], "relaxed_in": "r²SCAN", "starting_structure": "a calculated one from the Alexandria database"}, "ground_state": {"method": "r²SCAN", "program": "dft", "energy_above_hull_meV_per_atom": 69, "magnetic_order": "none"}, "notes_on_the_results": {"notes": ["The direction of the lowest principal value lies 5° from c.", "The conductivity would be 25% higher without four-phonon scattering, and unchanged in the relaxation-time approximation.", "Our own correction for the longest sound waves, which phono3py's mesh samples poorly, gives 13% of the conductivity.", "The grains' walls are taken to scatter every phonon. The conductivity in grains includes 0.52 W/(m K) of tunnelling, which was calculated again with the walls' scattering added to the modes' widths. The values by axis within one grain include tunnelling.", "Tunnelling isn't calculated again for the mean values without four-phonon scattering and with one isotope of each element, but is held at 0.52 W/(m K).", "By the fitted force constants, the lowest optical mode at Γ is 72 cm⁻¹, moving the atoms mostly along b, with 77% of its kinetic energy on In and 19% on Au; and the lowest mode of the waves that double the cell, at the zone-boundary point q = (1, 0, 0), is 42 cm⁻¹, moving the atoms mostly along b, with 70% of its kinetic energy on Au and 29% on O (16% on O1 and 10% on O3). A mode can be low because its atoms are heavy, so these shares needn't show which atom is held most loosely.", "A separate calculation of its harmonic spectrum, by frozen waves, found no imaginary mode at its own wavevectors."]}, "run_times": {"this_property": ["Drawing of randomly displaced supercells: 2 s on 4 vCPUs (AMD EPYC).", "r²SCAN single point, 74 runs: from 12 s (60 atoms, 2×2×2 k-mesh) to 70 s (100 atoms, 16 k-points) on 16 vCPUs (Intel Xeon), summing to 37 min.", "r²SCAN DFPT permittivity and Born charges with their ground state (20 atoms, 105 k-points, further k-points of its own for the field's response): 6.8 min on 16 vCPUs (Intel Xeon).", "phono3py and FourPhonon, phonon Boltzmann transport with three-phonon scattering and randomly sampled four-phonon processes, after a fit of force constants to given forces (20 atoms, 378 three-phonon q-points): 6.2 min on 16 vCPUs (AMD EPYC).", "Together these used 13 vCPU-hours."]}}